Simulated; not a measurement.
{"material": "amorphous Si₆₄B₂₆La₁₀ oxide", "family": "silicate glasses and oxynitrides", "design": {"base": "Si", "second": "La", "second_percent": 10, "third": "B", "third_percent": 26, "fourth": null, "fourth_percent": 0, "nitrogen": 0}, "nominal_atomic_percent": {"B": 9.22, "La": 3.55, "O": 64.54, "Si": 22.7}, "method": "The learned potential PET-MAD-S 1.6 cooled 6 melts of about 100 atoms (starting temperature 4200 to 4500 K) at 120 K/ps, with its pressure corrected to DFT's, to 45% of their starting temperature, and then to 300 K in a few ps. r²SCAN+rVV10 then relaxed each glass's atoms and volume at 0 K. Springs kept the hot anions from pairing. So fast a quench leaves more disorder than a real glass has, and the composition may really crystallise or unmix. VASP then calculated the cells in r²SCAN+rVV10 at one k-point, without spin. A cell counts as relaxed if no force is over 0.15 eV/Å. A learned potential proposes how the ions follow a strain or a field, and directions in which it slides are pinned. That can leave one cell's modulus a fifth too high. The moduli are Voigt's averages, an upper bound. Neighbours are counted within 1.32 times the cation's usual distance to its three nearest anions, and their means are over the cations. The mean bond length averages each kind of bond's median. The formation energy is from the elements' crystals and molecules, whose runs had their own cutoff and k-meshes, with no correction. ε∞ and the Born charges are plain r²SCAN's. The spectrum is VASP's r²SCAN+U, with a U of 3 eV on La's 4f shell, in Dudarev's form. It is of independent electrons on a 2×2×2 mesh, with the empty bands raised by HSE06's shift from r²SCAN+U's levels. Tauc's line is fitted where α is 30,000 to 200,000 per cm, and no gap is given where it ends well below the cells' lowest transitions. The index is at 633 nm, from ε∞ in a finite field, with that spectrum's dispersion.", "check_against_measurements": {"summary": "Against measurements on dense films and bulk glasses of oxides and oxynitrides, this method's mean error, and its root-mean-square error in a change, were: density 1% low and 5% (45 cases); Young's modulus 18% low and 21% (29 cases); index 1% high and 3% (34 cases); dielectric constant κ 3% low and 37% (76 cases); Tauc gap 13% low and 23% (31 cases, and 1 with no value). Over amorphous materials of all sorts, they were 1% high and 2% for 50 bond lengths, and 1% high and 13% for 53 coordination numbers. No formation energy or thermal conductivity was compared. Those cases had no U on La, so the Tauc gap and the index with it haven't been compared with measurements.", "properties": {"density": {"bar": "met", "least_change_taken_as_resolved": "12%"}, "Young's modulus": {"bar": "missed, with an error in a change of 21% (23% among films), against a bar of 11% and 64% for predicting no change", "least_change_taken_as_resolved": "26%"}, "refractive index": {"bar": "missed, with an error in a change of 4.1% among films, against a bar of 3.5% and 19% for predicting no change", "least_change_taken_as_resolved": "7%"}, "dielectric constant κ": {"bar": "missed, with an error in a change of 37% (45% among films), against a bar of 15% and 90% for predicting no change", "least_change_taken_as_resolved": "45%"}, "Tauc gap": {"bar": "missed, with an error in a change of 23%, against a bar of 9% and 39% for predicting no change", "least_change_taken_as_resolved": "26%"}, "mean bond length": {"bar": "missed, with an error in a change of 2.7% among films, against a bar of 2% and 22% for predicting no change", "least_change_taken_as_resolved": "4%"}, "mean coordination number": {"bar": "missed, with an error in a change of 13% (15% among films), against a bar of 10% and 69% for predicting no change", "least_change_taken_as_resolved": "17%"}}}, "density_g_per_cm3": {"mean": 2.633, "standard_error": 0.045, "cells": 6}, "youngs_modulus_gpa": {"mean": 48.816, "standard_error": 3.719, "cells": 6}, "refractive_index": {"mean": 1.53, "standard_error": 0.012, "cells": 4}, "static_dielectric_constant": {"mean": 5.25, "standard_error": 0.228, "cells": 4}, "tauc_gap_ev": {"mean": 6.815, "standard_error": 0.138, "cells": 4}, "mean_coordination": {"mean": 3.962, "standard_error": 0.025, "cells": 6}, "mean_bond_length_angstrom": {"mean": 1.71, "standard_error": 0.01, "cells": 6}, "formation_energy_ev_per_atom": {"mean": -2.935, "standard_error": 0.007, "cells": 6}, "reuss_lower_bound_on_youngs_modulus_gpa": 38.352, "neighbours": {"B": {"O": {"number": 3.036, "median_distance_angstrom": 1.371}}, "La": {"O": {"number": 6.095, "median_distance_angstrom": 2.53}}, "O": {"B": {"number": 0.433, "median_distance_angstrom": 1.371}, "La": {"number": 0.332, "median_distance_angstrom": 2.53}, "Si": {"number": 1.412, "median_distance_angstrom": 1.621}}, "Si": {"O": {"number": 4.007, "median_distance_angstrom": 1.621}}}, "spectrum": {"note": "Near and below the gap it includes the defect states that so fast a quench leaves.", "photon_energy_ev": [5.8, 6.3, 6.8, 7.3, 7.8, 8.3, 8.8, 9.3, 9.8], "epsilon_2": [0.0, 0.003, 0.026, 0.108, 0.266, 0.549, 0.86, 1.094, 1.336]}, "notes_on_the_results": {"remarks": ["HSE06's highest filled and lowest empty levels at Γ, which may be a defect's, lie 6.17, 5.85, 6.05, 6.28 eV apart in the cells. It puts the six levels on each side of the gap 1.20 eV further apart, on average, than r²SCAN+U does.", "Tauc's line is fitted to the cells' mean r²SCAN+U spectrum of independent electrons, raised by that much, where α is 30,000 to 200,000 cm⁻¹. α first reaches 10,000 cm⁻¹ at 7.00 eV and 100,000 cm⁻¹ at 8.15 eV.", "The cells' own indices are 1.523, 1.529, 1.506, 1.562, and those cells' mean density is 2.611 g/cm³."]}, "run_times": ["melt and quench on the learned potential PET-MAD-S 1.6 (with VASP's single points, to correct its pressure), 6 runs (96 to 104 atoms): 2,774 to 7,612 s each on 4 vCPUs (AMD EPYC, Intel Xeon).", "r²SCAN+rVV10 relaxation in VASP, 6 runs (96 to 104 atoms): 326 to 868 s each on 16 vCPUs (AMD EPYC, Intel Xeon).", "r²SCAN response to a field in VASP, 4 runs (99 to 104 atoms): 1,228 to 2,639 s each on 16 vCPUs (AMD EPYC, Intel Xeon).", "r²SCAN+rVV10 force constants in VASP, 4 runs (99 to 104 atoms): 449 to 917 s each on 16 vCPUs (AMD EPYC, Intel Xeon).", "r²SCAN+rVV10 elastic constants in VASP, 6 runs (96 to 104 atoms): 821 to 1,346 s each on 16 vCPUs (AMD EPYC, Intel Xeon).", "HSE06 levels in VASP, 4 runs (99 to 104 atoms): 181 to 268 s each on 16 vCPUs (AMD EPYC, Intel Xeon).", "r²SCAN+U levels in VASP, 4 runs (99 to 104 atoms): 144 to 222 s each on 4 vCPUs (AMD EPYC).", "r²SCAN+U optical spectrum in VASP, 4 runs (99 to 104 atoms): 689 to 871 s each on 16 vCPUs (AMD EPYC, Intel Xeon)."]}